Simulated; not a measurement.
{"formula": "YFeO3", "space_group": "C2/m", "property": "effective masses", "method": {"name": "r²SCAN+U without spin–orbit coupling or phonons, as the bare bands' conductivity masses, averaged over each edge's carriers at 300 K", "program": "The DFT code and BoltzTraP2 26.3.1"}, "notes": ["A carrier's mass is the harmonic mean over directions.", "The distance to the next band is the least at one k-point, among the states within 0.1 eV of the edge.", "The masses are averaged over magnetic domains.", "The moments are held in their order, which a real crystal may have lost at 300 K. Another order, even of nearly the same energy, can halve or double a heavy mass.", "Values are capped at 50 mₑ. A heavier mass is only rough, and the interpolation's noise can make it far too light.", "These masses can depend strongly on the U, and with the same U two codes differed by a quarter in one of our tests. Real carriers in such a crystal may hop as small polarons, which are left out.", "The remaining notes are on the crystal's structure and ground state.", "In our tests on oxides, the gap in r²SCAN with a U missed measured ones by 0.5 eV on average, and was about as often too wide as too narrow.", "r²SCAN+U can choose the wrong magnetic order, or give one to a crystal that really has none."], "caution": "Some of these results are doubtful; see the notes after them.", "structure": {"cell": {"a": 9.534, "b": 4.214, "c": 7.09, "beta": 114.96}, "sites": [["Y", "4i", 0.0528, 0, 0.3016], ["Fe", "4i", 0.3222, 0, 0.9234], ["O", "4i", 0.1612, 0, 0.6404], ["O", "4i", 0.1663, 0, 0.0473], ["O", "4i", 0.4816, 0, 0.8054]], "relaxed_in": "r²SCAN+U (U = 2.5 eV on Fe)", "starting_structure": "a calculated one from the Alexandria database"}, "values": {"electron_mass_mₑ": 15, "electron_masses_by_direction_mₑ": {"along a": 6.3, "along b": 31, "normal to the ab plane": "over 50"}, "electron_density_of_states_mass_mₑ": 14, "effective_density_of_conduction_states_at_300_K_per_cm3": 1.4e+21, "distance_to_the_next_conduction_band_of_its_spin_eV": 0.27, "hole_mass_mₑ": 8.1, "hole_masses_by_direction_mₑ": {"at 2° from c": 3.0, "at 2° from the normal to the bc plane": 32, "along b": "over 50"}, "hole_density_of_states_mass_mₑ": 13, "effective_density_of_valence_states_at_300_K_per_cm3": 1.2e+21, "distance_to_the_next_valence_band_of_its_spin_eV": 0.26}, "ground_state": {"method": "r²SCAN+U", "program": "dft", "energy_above_hull_meV_per_atom": 121, "magnetic_order": "antiferromagnetic"}, "notes_on_the_results": {"notes": ["Electrons: 6.32 mₑ along a, 31.2 along b and 280 normal to the ab plane, with a harmonic mean of 15.5. Their density-of-states mass, with all bands and valleys, is 14.4 mₑ. At the edge's own wavevector, the next band of its spin lies 0.47 eV higher. Among the states within 0.1 eV of the edge, that vertical distance falls to about 0.27 eV.", "Holes: 3.03 mₑ at 2° from c, 32.5 at 2° from the normal to the bc plane and 100 along b, with a harmonic mean of 8.08. Their density-of-states mass, with all bands and valleys, is 12.9 mₑ. At the edge's own wavevector, the next band of its spin lies 0.39 eV lower. Among the states within 0.1 eV of the edge, that vertical distance falls to about 0.26 eV.", "The magnetic cell is twice as large as the crystal's primitive cell. That folds the bands, so the next band can be the same one, brought from another wavevector.", "The remaining notes are on the crystal's structure and ground state.", "The crystal lies 121 meV per atom above another structure of this formula, a measured one (COD 2101386) in space group Pnma."], "on_the_method": {"known_error": "We have no test on magnets or on bands as narrow as its electrons' and holes', whose masses depend strongly on the functional and the U, and whose real carriers often hop as small polarons."}}, "run_times": {"this_property": ["r²SCAN+U single point with band energies, 5 runs (20 atoms, 192 k-points, spin-polarised): from 30 s (bands at 1 k-point) to 2.1 min (bands at 306 k-points) on 16 vCPUs (Intel Xeon), summing to 6.2 min.", "BoltzTraP2, band interpolation and Boltzmann transport (20 atoms, 10 bands, 380 irreducible k-points): 8 s on 4 vCPUs (AMD EPYC).", "Together these used 1.7 vCPU-hours."]}}